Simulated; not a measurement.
{"formula": "CuZnAs2O7", "space_group": "P2_1/c", "property": "band gap and magnetic moments under pressure", "method": {"name": "r²SCAN, from cells of slightly less and more volume with the shape and atoms relaxed, at 0 K", "program": "dft", "known_error": "In our tests of r²SCAN on nine mostly stiff crystals without moments, the gap's dE/d ln V was on average 1.0 eV from the measured one and its dE/dP 7 meV per GPa, though a soft crystal's error per GPa can be many times that, and those tests say nothing of a magnet's slopes."}, "notes": ["The remaining notes are on the crystal's structure and ground state.", "r²SCAN can choose the wrong magnetic order, or give one to a crystal that really has none."], "caution": "Some of these results are doubtful; see the notes after them.", "structure": {"cell": {"a": 7.123, "b": 8.395, "c": 9.587, "beta": 112.07}, "sites": [["Cu", "4e", 0.206, 0.0648, 0.3371], ["Zn", "4e", 0.2667, 0.0646, 0.8933], ["As", "4e", 0.0411, 0.7262, 0.9699], ["As", "4e", 0.4544, 0.7377, 0.2672], ["O", "4e", 0.0016, 0.0757, 0.6538], ["O", "4e", 0.0633, 0.5988, 0.3967], ["O", "4e", 0.1309, 0.2372, 0.448], ["O", "4e", 0.2677, 0.6607, 0.1055], ["O", "4e", 0.3441, 0.2471, 0.2856], ["O", "4e", 0.3979, 0.5857, 0.8158], ["O", "4e", 0.4842, 0.5958, 0.3965]], "relaxed_in": "r²SCAN", "starting_structure": "a calculated one from the Materials Project"}, "values": {"gap_slope_with_pressure_meV_per_GPa": null, "gap_slope_with_log_volume_eV": null, "least_direct_gap_slope_with_log_volume_eV": null, "log_moment_slope_with_log_volume": 0.09, "hydrostatic_bulk_modulus_GPa": 95.1}, "ground_state": {"method": "r²SCAN", "program": "dft", "energy_above_hull_meV_per_atom": 14, "band_gap_eV": 1.65, "magnetic_order": "antiferromagnetic"}, "notes_on_the_results": {"notes": ["With 2% less and more volume (steps of 0.02 in ln V), and the shape and atoms relaxed, in the same magnetic order, the pressure changes by +2.14 and −1.66 GPa, which is a bulk modulus of 95.1 GPa. Each 1% of volume changes a by 0.26%, b by 0.08% and c by 0.39%, and the angles too.", "The r²SCAN gap changes by −23 meV when squeezed and by +40 meV when stretched. Those make no single slope. The squeezed side alone gives a dE/d ln V of 1.17 eV and the stretched side 2.02, and neither counts as a result.", "The least direct gap changes by −26 meV when squeezed and by +49 meV when stretched. Those make no single slope. The squeezed side alone gives a dE/d ln V of 1.28 eV and the stretched side 2.44, and neither counts as a result.", "The integral of the spin density's size, which is 0.10 μB per atom, changes by −0.14% when squeezed and by +0.20% when stretched, so d ln m/d ln V is 0.09.", "The remaining notes are on the crystal's structure and ground state.", "The crystal's relaxation moved far from the starting structure.", "Without a U, the gap in r²SCAN of a compound with moments on an open d shell can be several times too narrow."]}, "run_times": {"this_property": ["r²SCAN relaxation in a fixed cell, 9 runs (44 atoms, 72 k-points, spin-polarised): from 3.8 min (6 steps) to 8.8 min (7 steps) on 16 vCPUs, summing to 48 min.", "r²SCAN single point with band energies, 3 runs (44 atoms, 72 k-points, bands at 50 k-points, spin-polarised): 1.7 to 2.3 min each on 16 vCPUs, summing to 5.9 min.", "Together these used 15 vCPU-hours."]}}